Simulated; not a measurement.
{"formula": "BaAuGa3", "space_group": "Cmcm", "property": "electric field gradients and quadrupole couplings", "method": {"name": "r²SCAN", "program": "dft", "known_error": "These runs use's own PAW data, which differ from the ground state's."}, "notes": ["The gradients are for atoms at rest. Vzz is the tensor's principal value of largest size. A coupling is the size of eQVzz/h, for the isotope's tabulated quadrupole moment Q (Stone, IAEA, INDC(NDS)-0833, 2021). A site's number counts its element's sites in the structure's order.", "Spin–orbit coupling is left out, which can move the gradients at and beside Au. In our tests it moved some heavy elements' by next to nothing, and Bi's in Bi₂Se₃ by over half."], "caution": "Some of these results are doubtful; see the notes after them.", "values": {"sites": {"Ba": {"Vzz_1e21_V_per_m2": 3.65, "asymmetry": 0.08, "isotope": "137Ba", "quadrupole_coupling_size_MHz": 20.9, "highest_NQR_line_MHz": 10.4}, "Au": {"Vzz_1e21_V_per_m2": 15.1, "asymmetry": 0.16, "Vzz_axis": "along c", "isotope": "197Au", "quadrupole_coupling_size_MHz": 200, "highest_NQR_line_MHz": 101}, "Ga1": {"Vzz_1e21_V_per_m2": -0.5, "asymmetry": 0.81, "isotope": "69Ga", "quadrupole_coupling_size_MHz": 2.08, "highest_NQR_line_MHz": 1.15}, "Ga2": {"Vzz_1e21_V_per_m2": -3.94, "asymmetry": 0.53, "isotope": "69Ga", "quadrupole_coupling_size_MHz": 16.3, "highest_NQR_line_MHz": 8.53}}}, "structure": {"cell": {"a": 6.553, "b": 10.876, "c": 6.295}, "sites": [["Ba", "4c", 0, 0.2374, 0.25], ["Au", "4c", 0, 0.888, 0.25], ["Ga", "4c", 0, 0.6419, 0.25], ["Ga", "8e", 0.274, 0, 0]], "relaxed_in": "r²SCAN", "starting_structure": "a guess, made by putting other elements into another crystal's structure, and relaxing or resizing it with learned potentials"}, "ground_state": {"method": "r²SCAN", "program": "dft", "energy_above_hull_meV_per_atom": 0, "magnetic_order": "none"}, "notes_on_the_results": {"notes": ["By Löwdin's projections in the DFT code, Au's d orbitals hold 9.57 electrons, and dxy + dx²−y² − (dxz + dyz)/2 − dz² is 0.00, with z along the axis of Vzz. These counts move charge from anions to cations, so they compare only between sites with like neighbours, and to about 0.03 electron. A positive imbalance makes Vzz more positive, but uneven p orbitals, which aren't counted, often outweigh it.", "The gradient at Au is less sure than the known error says. Those of linear gold(I) were 11 to 38% too small, and those of square-planar gold(III) up to 1.9 mm/s off, most of all where the measured one is near zero.", "At Ba, Ga1 and Ga2, a coarser mesh of k-points may change the gradient by up to a quarter, or by 0.04 × 10²¹ V/m² where it is small.", "Where the asymmetry is near 1, Vzz's sign and axis say little.", "The remaining notes are on the crystal's structure and ground state.", "Learned potentials relaxed some other structures of this formula and put them higher, and DFT didn't calculate them, so one may still be lower."]}, "run_times": {"this_property": ["r²SCAN single point with electric field gradients (10 atoms, 1,792 k-points): 2.1 min on 4 vCPUs (Intel Xeon).", "r²SCAN single point with electric field gradients on a coarser k-mesh as a check (10 atoms, 900 k-points): 34 s on 4 vCPUs (Intel Xeon).", "r²SCAN single point (10 atoms, 384 k-points): 41 s on 4 vCPUs (AMD EPYC).", "Together these used 13 vCPU-minutes."]}}